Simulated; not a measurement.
{"capacitor": "A film of tetragonal (P4mm) PbTiO₃ (001), 16 cation planes thick, ending in TiO₂ below and PbO above, at the polar bulk's lattice, between Pt(001) electrodes", "model": "It's a periodic stack at 0 K, which starts as one domain with abrupt, coherent interfaces, though the search may move their outermost anions. One slab of the electrode joins the film's top to the next image's bottom, which shorts the capacitor. The cell's area is 15.0 Å², each plane has 1 of the film's cations, and the electrodes are strained onto it. All but three planes at each face of the film move sideways as one, so in its middle the octahedra can't tilt, nor the film polarise in its plane. Each electrode is centred on the fourfold axis of a simple perovskite's cell, and the stack is held to whatever symmetry it has.", "method": "Plane-wave PAW DFT in VASP 6.6.1 at 520 eV, with 9 irreducible k-points, Gaussian smearing of 0.15 eV and no spin. For each face the learned potential PET-MAD proposed structures, from the registries that keep a simple perovskite's fourfold axis, at one orientation of the electrode. The whole stack's atoms and its third cell vector were then relaxed in r²SCAN+rVV10, with PET-MAD proposing the steps. Every other method is a single point on that structure. A barrier is the distance from the Fermi level to the film's band edge, extrapolated to its outermost cations along the straight line of the electrostatic potential at its middle's atoms, whose slope is the field. In a polar (001) fluorite that line is fitted with a tail from each face, which falls to 31% a plane, so its field is the one that the middle would have without the faces' distortions. r²SCAN+rVV10's edges are those of a crystal that repeats the film's middle, on a Γ-centred mesh and without spin–orbit coupling. Each other method's edges are those, moved by its difference from r²SCAN+rVV10 in the bulk. r²SCAN+rVV10, PBEsol, LDA and RPBE, whose gaps are too small, are each self-consistent in the whole stack, as is TASK, whose gap is wider. The values with HSE06's edges keep r²SCAN+rVV10's potential and Fermi level in the stack. HSE06's shift of the bulk's edges is calculated with the PAW file Pb_d, and everything else with Pb_d_GW. The polarisation is the Berry phase of the crystal that repeats the middle, and the displacement field adds the electrons' response to the film's field, by PBEsol's optical permittivity. A layer's offset is null where it lacks a fifth or more of the bulk's anions. A contact is a pair within 1.2 times the sum of its covalent radii, and isn't a bond where anions lie between two metals.", "known_errors": "These ideal interfaces miss our marks against measured ones, which are rough, oxidised and full of defects. Our 52 barriers with HSE06's edges are a mean of 0.6 eV (28%) off, counting three that we couldn't calculate as wholly wrong, and their changes between electrodes 0.47 eV (94%), with 71% of signs right. In GaN the Fermi level always came out too near the valence band, by up to 1.2 eV. In our own tests, HSE06 in the whole stack differed from its edges alone by a mean of 0.15 eV, and by up to 0.7 (25%). An electrode twice as thick moved two stacks' barriers by up to 0.07 eV (3%), and Quantum ESPRESSO matched VASP's PBEsol barriers to a mean of 0.01 eV (under 1%). The barriers' changes on switching also miss our mark. Eight are a mean of 0.7 eV (130%) from measured ones, which is worse than guessing no change. SrRuO₃'s screening length on BaTiO₃ is 2.1 and 3.4 times two measured ones. An electrode twice as thick moved two stacks' changes by 0.05 eV (14 and 10%). The four built-in voltages that we checked against measurements were a mean of 1.3 V (about 190%) off, and two had the wrong sign. These energies have no measured values to be checked against. Faces of nearly the same energy can have very different barriers, and the search can miss a lower one. Between HfO₂, Hf₀.₅Zr₀.₅O₂ and ZrO₂ on one electrode, beyond the usual shift between those films, 30% of the barriers differed by over 0.25 eV (14% of their mean), and the worst by 2.5 eV, which can reverse the change on switching. So such a difference may come from the face that was found, and not from the film or electrode.", "numerical_checks": {"polarised_upwards": "The relaxation took 9 DFT points, and left a largest force of 0.032 eV/Å. A single point with spin ended with no moment over 0.05 µB. A finer k-mesh moves PBEsol's barriers by up to 0.016 eV (1.0% of its gap), and the voltage across the film from -0.033 to -0.060 V (by 81%).", "polarised_downwards": "The relaxation took 9 DFT points, and left a largest force of 0.022 eV/Å. A single point with spin ended with no moment over 0.05 µB. A finer k-mesh moves PBEsol's barriers by up to 0.044 eV (2.6% of its gap), and the voltage across the film from 1.037 to 0.990 V (by 5%)."}, "doubts": ["Some of these results are doubtful; see the notes after them."], "the_film's_bulk": {"lattice": "stress-free", "atoms_in_its_cell": 5, "that_cell's_r²SCAN+rVV10_edges_A": [3.879, 3.879, 4.179], "angles_deg": [90.0, 90.0, 90.0], "gaps_eV": {"r²SCAN+rVV10": 2.04, "PBEsol": 1.7, "LDA": 1.64, "RPBE": 1.78, "TASK": 2.55, "HSE06": 2.94}, "the_polar_phase's_r²SCAN+rVV10_polarisation_across_the_film_uC_per_cm2": 91.8, "its_PBEsol_optical_permittivity": 6.77}, "the_electrodes": {"crystal": "fcc Pt", "face": "Pt(001)", "r²SCAN+rVV10_bulk_a_b_c_A": [3.935, 3.935, 3.935], "principal_strains_to_fit_the_film_percent": [-1.4, -1.4], "atomic_planes": 5, "atoms_in_its_first_plane": {"Pt": 2}}, "on_switching": {"about": "Each electrode keeps one registry in both polarities, but its bonding can change. The effective screening length is ε₀ times the barrier's change over the displacement field's, and is negative where that bonding outweighs the imperfect screening.", "the_bottom_electrode": {"electron_barrier_with_the_polarisation_pointing_away_less_towards_it_eV": {"r²SCAN+rVV10": 0.91, "PBEsol": 0.84, "LDA": 0.84, "RPBE": 0.87, "TASK": 1.02, "the_methods_agree_in_sign": "yes", "PBEsol_on_a_finer_k-mesh": 0.81}, "r²SCAN+rVV10_effective_screening_length_A": 0.049}, "the_top_electrode": {"electron_barrier_with_the_polarisation_pointing_away_less_towards_it_eV": {"r²SCAN+rVV10": 0.24, "PBEsol": 0.23, "LDA": 0.25, "RPBE": 0.25, "TASK": 0.32, "the_methods_agree_in_sign": "yes", "PBEsol_on_a_finer_k-mesh": 0.24}, "r²SCAN+rVV10_effective_screening_length_A": 0.013}, "built-in_voltage_as_the_top's_electron_barrier_less_the_bottom's_interpolated_to_no_displacement_field_V": {"r²SCAN+rVV10": 0.6, "PBEsol": 0.57, "LDA": 0.56, "RPBE": 0.57, "TASK": 0.65, "the_methods_agree_in_sign": "yes"}, "mean_of_the_two_electron_barriers_upwards_less_downwards_eV": {"r²SCAN+rVV10": 0.33, "PBEsol": 0.31, "LDA": 0.29, "RPBE": 0.31, "TASK": 0.35, "the_methods_agree_in_sign": "yes"}, "energy_polarised_upwards_less_downwards_J_per_m2": {"r²SCAN+rVV10": -1.07, "PBEsol": -0.95, "LDA": -0.6, "RPBE": -1.99, "the_methods_agree_in_sign": "yes", "PBEsol_on_a_finer_k-mesh": -0.93}, "r²SCAN+rVV10_voltage_on_the_top_electrode_that_would_make_both_equally_stable_to_first_order_V": 0.65}, "polarised_upwards": {"outcome": "It stays polar, with 101% of the bulk's polarisation across its middle.", "between_the_outermost_cation_planes_A": 31.61, "barriers_at_the_bottom_and_top_eV": {"HSE06's edges on r²SCAN+rVV10's line-up": {"for_electrons": [1.52, 1.47], "for_holes": [1.42, 1.48]}, "r²SCAN+rVV10": {"for_electrons": [1.0, 0.94], "for_holes": [1.05, 1.11]}, "PBEsol": {"for_electrons": [0.79, 0.76], "for_holes": [0.91, 0.95]}, "LDA": {"for_electrons": [0.75, 0.69], "for_holes": [0.9, 0.96]}, "RPBE": {"for_electrons": [0.84, 0.78], "for_holes": [0.95, 1.01]}, "TASK": {"for_electrons": [1.24, 1.12], "for_holes": [1.32, 1.43]}, "PBEsol_on_a_finer_k-mesh": {"for_electrons": [0.8, 0.74], "for_holes": [0.9, 0.96]}}, "upward_field_in_the_film_MV_per_cm": {"r²SCAN+rVV10": -0.2, "PBEsol": -0.1, "LDA": -0.2, "RPBE": -0.2, "TASK": -0.4}, "r²SCAN+rVV10_in_the_middle": {"upward_polarisation_of_its_structure_at_no_field_uC_per_cm2": 92.9, "upward_displacement_field_uC_per_cm2": 92.8, "strain_across_the_film_percent": 0.3}, "r²SCAN+rVV10_cation_planes_from_the_bottom": {"height_A": [0.0, 2.23, 4.17, 6.41, 8.35, 10.6, 12.54, 14.79, 16.73, 18.98, 20.93, 23.18, 25.12, 27.37, 29.32, 31.61], "cations'_offset_above_their_layer's_anions_A": [0.3, 0.46, 0.35, 0.48, 0.34, 0.48, 0.35, 0.48, 0.35, 0.48, 0.35, 0.48, 0.35, 0.49, 0.35, 0.51], "that_offset_in_the_bulk_A": [0.34, 0.47, 0.34, 0.47, 0.34, 0.47, 0.34, 0.47, 0.34, 0.47, 0.34, 0.47, 0.34, 0.47, 0.34, 0.47], "states_at_the_Fermi_level_per_eV_and_cation": [0.038, 0.0033, 0.00088, 7.1e-05, 2.4e-05, 4.8e-06, 1.5e-06, 1.1e-06, 1.7e-06, 8.7e-06, 2.8e-05, 0.00013, 0.00057, 0.0033, 0.014, 0.082], "cations'_mean_Bader_charge_e": [2.23, 1.43, 2.28, 1.43, 2.28, 1.43, 2.28, 1.43, 2.28, 1.43, 2.28, 1.43, 2.28, 1.43, 2.28, 1.15]}, "r²SCAN+rVV10_interfaces": {"bottom": {"outermost_cations_to_the_electrode's_first_plane_A": 2.36, "that_plane's_buckling_A": 0.01, "outermost_non-metals'_heights_beyond_those_cations_A": {"O": [0.3, 0.3]}, "contacts_from_the_film_to_the_electrode": [{"pair": "O–Pt", "per_nm2": 13.3, "shortest_and_mean_A": [2.05, 2.06]}, {"pair": "Ti–Pt", "per_nm2": 26.6, "shortest_and_mean_A": [3.05, 3.06]}], "Bader_charge_of_the_electrode's_nearer_half_e_per_nm2": 1.63, "outermost_non-metals'_mean_Bader_charges_e": {"O": -1.09}, "search": "Of 4 structures relaxed on PET-MAD, no other was distinct and low enough to try in DFT."}, "top": {"outermost_cations_to_the_electrode's_first_plane_A": 2.67, "that_plane's_buckling_A": 0.03, "outermost_non-metals'_heights_beyond_those_cations_A": {"O": [-0.51]}, "contacts_from_the_film_to_the_electrode": [{"pair": "Pb–Pt", "per_nm2": 6.6, "shortest_and_mean_A": [2.66, 2.66]}], "Bader_charge_of_the_electrode's_nearer_half_e_per_nm2": -2.18, "outermost_non-metals'_mean_Bader_charges_e": {"O": -1.15}, "search": "Of 4 structures relaxed on PET-MAD, no other was distinct and low enough to try in DFT."}}, "r²SCAN+rVV10_structure": {"formula": "Ti8O24Pb8Pt10", "cell_A": [[3.879, 0.0, 0.0], [0.0, 3.879, 0.0], [0.0, 1.939, 44.708]], "atoms_x_y_z_A": "Pt 1.94 1.94 -4.41; Pt 0.00 0.00 -4.41; Pt 0.00 1.94 -2.37; Pt 1.94 0.00 -2.36; O 1.94 0.00 -0.30; O 0.00 1.94 -0.30; Ti 1.94 1.94 0.00; O 1.94 1.94 1.77; Pb 0.00 0.00 2.23; O 1.94 0.00 3.82; O 0.00 1.94 3.82; Ti 1.94 1.94 4.17; O 1.94 1.94 5.94; Pb 0.00 0.00 6.41; O 1.94 0.00 8.00; O 0.00 1.94 8.01; Ti 1.94 1.94 8.35; O 1.94 1.94 10.12; Pb 0.00 0.00 10.60; O 1.94 0.00 12.19; O 0.00 1.94 12.19; Ti 1.94 1.94 12.54; O 1.94 1.94 14.30; Pb 0.00 0.00 14.79; O 1.94 0.00 16.39; O 0.00 1.94 16.39; Ti 1.94 1.94 16.73; O 1.94 1.94 18.50; Pb 0.00 0.00 18.98; O 1.94 0.00 20.58; O 0.00 1.94 20.58; Ti 1.94 1.94 20.93; O 1.94 1.94 22.69; Pb 0.00 0.00 23.18; O 1.94 0.00 24.77; O 0.00 1.94 24.77; Ti 1.94 1.94 25.12; O 1.94 1.94 26.89; Pb 0.00 0.00 27.37; O 1.94 0.00 28.97; O 0.00 1.94 28.97; Ti 1.94 1.94 29.32; O 1.94 1.94 31.10; Pb 0.00 0.00 31.61; Pt 0.00 0.00 34.26; Pt 1.94 1.94 34.29; Pt 1.94 0.00 36.27; Pt 0.00 1.94 36.28; Pt 1.94 1.94 38.26; Pt 0.00 0.00 38.30"}}, "polarised_downwards": {"outcome": "It stays polar, with 80% of the bulk's polarisation across its middle.", "between_the_outermost_cation_planes_A": 30.49, "barriers_at_the_bottom_and_top_eV": {"HSE06's edges on r²SCAN+rVV10's line-up": {"for_electrons": [0.62, 1.71], "for_holes": [2.27, 1.18]}, "r²SCAN+rVV10": {"for_electrons": [0.09, 1.19], "for_holes": [1.9, 0.81]}, "PBEsol": {"for_electrons": [-0.05, 0.98], "for_holes": [1.7, 0.66]}, "LDA": {"for_electrons": [-0.09, 0.94], "for_holes": [1.68, 0.65]}, "RPBE": {"for_electrons": [-0.03, 1.02], "for_holes": [1.76, 0.71]}, "TASK": {"for_electrons": [0.22, 1.45], "for_holes": [2.28, 1.05]}, "PBEsol_on_a_finer_k-mesh": {"for_electrons": [-0.01, 0.98], "for_holes": [1.66, 0.67]}}, "upward_field_in_the_film_MV_per_cm": {"r²SCAN+rVV10": 3.6, "PBEsol": 3.4, "LDA": 3.4, "RPBE": 3.4, "TASK": 4.0}, "r²SCAN+rVV10_in_the_middle": {"upward_polarisation_of_its_structure_at_no_field_uC_per_cm2": -73.0, "upward_displacement_field_uC_per_cm2": -70.9, "strain_across_the_film_percent": -2.1}, "r²SCAN+rVV10_cation_planes_from_the_bottom": {"height_A": [0.0, 1.93, 4.04, 5.99, 8.13, 10.07, 12.22, 14.16, 16.31, 18.25, 20.4, 22.34, 24.49, 26.43, 28.58, 30.49], "cations'_offset_above_their_layer's_anions_A": [-0.33, -0.31, -0.27, -0.34, -0.27, -0.34, -0.27, -0.34, -0.27, -0.34, -0.27, -0.34, -0.27, -0.34, -0.25, -0.41], "that_offset_in_the_bulk_A": [-0.34, -0.47, -0.34, -0.47, -0.34, -0.47, -0.34, -0.47, -0.34, -0.47, -0.34, -0.47, -0.34, -0.47, -0.34, -0.47], "states_at_the_Fermi_level_per_eV_and_cation": [0.13, 0.027, 0.017, 0.00044, 0.0005, 1.1e-05, 2.5e-05, 2.5e-06, 5.5e-06, 2.2e-05, 7.1e-05, 0.00026, 0.0014, 0.006, 0.032, 0.13], "cations'_mean_Bader_charge_e": [2.12, 1.44, 2.3, 1.43, 2.3, 1.43, 2.3, 1.43, 2.3, 1.43, 2.3, 1.43, 2.3, 1.43, 2.29, 1.4]}, "r²SCAN+rVV10_interfaces": {"bottom": {"outermost_cations_to_the_electrode's_first_plane_A": 2.02, "that_plane's_buckling_A": 0.03, "outermost_non-metals'_heights_beyond_those_cations_A": {"O": [-0.36, -0.3]}, "contacts_from_the_film_to_the_electrode": [{"pair": "O–Pt", "per_nm2": 13.3, "shortest_and_mean_A": [2.31, 2.36]}, {"pair": "Ti–Pt", "per_nm2": 26.6, "shortest_and_mean_A": [2.79, 2.8]}], "Bader_charge_of_the_electrode's_nearer_half_e_per_nm2": -1.67, "outermost_non-metals'_mean_Bader_charges_e": {"O": -1.17}, "search": "Of 4 structures relaxed on PET-MAD, no other was distinct and low enough to try in DFT."}, "top": {"outermost_cations_to_the_electrode's_first_plane_A": 2.59, "that_plane's_buckling_A": 0.34, "outermost_non-metals'_heights_beyond_those_cations_A": {"O": [0.41]}, "contacts_from_the_film_to_the_electrode": [{"pair": "O–Pt", "per_nm2": 6.6, "shortest_and_mean_A": [2.01, 2.01]}, {"pair": "Pb–Pt", "per_nm2": 6.6, "shortest_and_mean_A": [2.76, 2.76]}], "Bader_charge_of_the_electrode's_nearer_half_e_per_nm2": 0.72, "outermost_non-metals'_mean_Bader_charges_e": {"O": -1.08}, "search": "Of 4 structures relaxed on PET-MAD, no other was distinct and low enough to try in DFT."}}, "r²SCAN+rVV10_structure": {"formula": "Pb8O24Ti8Pt10", "cell_A": [[3.879, 0.0, 0.0], [0.0, 3.879, 0.0], [0.0, 1.939, 43.215]], "atoms_x_y_z_A": "Pt 0.00 1.94 -6.10; Pt 1.94 0.00 -6.06; Pt 0.00 0.00 -4.09; Pt 1.94 1.94 -4.06; Pt 0.00 1.94 -2.04; Pt 1.94 0.00 -2.01; Ti 1.94 1.94 0.00; O 1.94 0.00 0.30; O 0.00 1.94 0.36; Pb 0.00 0.00 1.93; O 1.94 1.94 2.23; Ti 1.94 1.94 4.04; O 1.94 0.00 4.31; O 0.00 1.94 4.31; Pb 0.00 0.00 5.99; O 1.94 1.94 6.33; Ti 1.94 1.94 8.13; O 1.94 0.00 8.40; O 0.00 1.94 8.40; Pb 0.00 0.00 10.07; O 1.94 1.94 10.41; Ti 1.94 1.94 12.22; O 1.94 0.00 12.49; O 0.00 1.94 12.49; Pb 0.00 0.00 14.16; O 1.94 1.94 14.50; Ti 1.94 1.94 16.31; O 0.00 1.94 16.57; O 1.94 0.00 16.58; Pb 0.00 0.00 18.25; O 1.94 1.94 18.59; Ti 1.94 1.94 20.40; O 1.94 0.00 20.67; O 0.00 1.94 20.67; Pb 0.00 0.00 22.34; O 1.94 1.94 22.68; Ti 1.94 1.94 24.49; O 1.94 0.00 24.76; O 0.00 1.94 24.76; Pb 0.00 0.00 26.43; O 1.94 1.94 26.77; Ti 1.94 1.94 28.58; O 1.94 0.00 28.82; O 0.00 1.94 28.82; Pb 0.00 0.00 30.49; O 1.94 1.94 30.90; Pt 1.94 1.94 32.91; Pt 0.00 0.00 33.25; Pt 1.94 0.00 35.12; Pt 0.00 1.94 35.14"}}, "notes_on_the_results": {"doubts": ["With the film polarised downwards, in r²SCAN+rVV10 a band edge at a face is within 0.3 eV of the Fermi level or past it, so carriers may spill into the film and screen it more than they would with the true gap."]}, "run_times": ["r²SCAN+rVV10 relaxation of the film's bulk crystal in VASP (5 atoms): 538 s on 32 vCPUs (AMD EPYC).", "r²SCAN+rVV10, PBEsol, LDA, RPBE, TASK band edges of the film's bulk crystal in VASP (5 atoms): 48 s on 32 vCPUs (AMD EPYC).", "r²SCAN+rVV10, HSE06 band edges of the film's bulk crystal in VASP (5 atoms): 689 s on 32 vCPUs (AMD EPYC).", "r²SCAN+rVV10 Berry phases and PBEsol optical permittivity of the film's bulk crystal in VASP (5 atoms): 880 s on 32 vCPUs (AMD EPYC).", "r²SCAN+rVV10 relaxation of an electrode's bulk crystal in VASP (4 atoms): 309 s on 16 vCPUs (AMD EPYC).", "search for an interface's structure with the learned potential PET-MAD, 4 runs (27 to 28 atoms): 38 to 50 s each on 8 vCPUs (Intel Xeon).", "first relaxation of a capacitor with the learned potential PET-MAD, 2 runs (50 atoms): 12 to 15 s each on 8 vCPUs (AMD EPYC).", "r²SCAN+rVV10 relaxation of a capacitor in VASP, with steps from PET-MAD, 2 runs (50 atoms): 1,487 to 2,935 s each on 32 vCPUs (AMD EPYC).", "r²SCAN+rVV10 single point of a capacitor in VASP, with Bader charges by critic2, 2 runs (50 atoms): 561 to 580 s each on 32 vCPUs (AMD EPYC, Intel Xeon).", "PBEsol, LDA, RPBE single points of a capacitor in VASP, 2 runs (50 atoms): 412 to 514 s each on 32 vCPUs (AMD EPYC).", "PBEsol single point of a capacitor in VASP, 2 runs (50 atoms): 487 to 592 s each on 32 vCPUs (AMD EPYC, Intel Xeon).", "r²SCAN+rVV10 single point of a capacitor with spin in VASP, 2 runs (50 atoms): 1,584 to 1,597 s each on 32 vCPUs (AMD EPYC, Intel Xeon).", "TASK single point of a capacitor in VASP, 2 runs (50 atoms): 573 to 629 s each on 32 vCPUs (AMD EPYC, Intel Xeon).", "r²SCAN+rVV10 band edges and Berry phase of a crystal that repeats the film's middle in VASP, 2 runs (5 atoms): 117 to 131 s each on 32 vCPUs (AMD EPYC, Intel Xeon)."]}